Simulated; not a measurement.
{"formula": "InGaVF6", "space_group": "P312", "property": "surface energy and band edges", "of": {"face": "(1 1 -2 0)", "termination": "F, with F at 0.69 Å and F at 1.10 Å beneath it as cut"}, "method": {"name": "r²SCAN+U (U = 1 eV on V) on a slab, with HSE06 for the band edges that are marked so", "program": "dft"}, "notes": ["The cut isn't flat, but goes round some atoms.", "The cut breaks 7.3 Ga–F (1.90 Å) and 7.3 In–F (2.75 Å) bonds per nm², for the two new faces together.", "With a U, the d or f electrons at a face may have several states, and no other was sought.", "The slab is bare and stoichiometric. A learned potential (PET-OMat) chose its cut and starting positions, from which r²SCAN+U relaxed it, with its middle held.", "The remaining notes are on the crystal's structure and ground state.", "In our tests on five chlorides and bromides, the gap in r²SCAN with a U was up to 1.5 eV too narrow. We have tested no fluoride, whose gap may be several eV too narrow.", "r²SCAN+U can choose the wrong magnetic order, or give one to a crystal that really has none."], "caution": "Some of these results are doubtful; see the notes after them.", "values": {"surface_energy_J_per_m2": null, "ionisation_energy_eV": null, "electron_affinity_eV": null}, "structure": {"cell": {"a": 5.356, "c": 5.915}, "sites": [["In", "1a", 0, 0, 0], ["Ga", "1d", "1/3", "2/3", 0.5], ["V", "1f", "2/3", "1/3", 0.5], ["F", "6l", 0.0262, 0.384, 0.3212]], "relaxed_in": "r²SCAN+U (U = 1 eV on V)", "starting_structure": "a calculated one from the Alexandria database", "slab": {"atoms": 108, "thickness_A": 16.1, "surface_cell": {"a": 9.28, "b": 11.83, "gamma": 90.0}}}, "ground_state": {"method": "r²SCAN+U", "program": "dft", "energy_above_hull_meV_per_atom": 40, "magnetic_order": "antiferromagnetic", "kind_of_order_is_decided_in_this_method": false}, "notes_on_the_results": {"notes": ["The slab, or the cell that it's set against, may not have kept the crystal's state of spins and orbitals. So its figures are unreliable, and none is given as a value.", "The remaining notes are on the crystal's structure and ground state.", "The magnetic order is undecided, since the lowest states are too close to rank with confidence.", "The gap depends on the order: in r²SCAN+U and on the same k-points, another state, with a net moment of 3.0 μB per formula unit, has a gap that is 0.07 eV narrower."], "on_the_method": {"known_error": "None applies, since it gives no value."}}, "run_times": {"this_property": ["The learned potential PET-OMat, first guess at the structure, which DFT may not use (18 atoms): 7 s on 4 vCPUs (Intel Xeon).", "The learned potential PET-OMat, screening and relaxations of candidate slabs, 7 runs: from 9 s (at most 96 atoms) to 4.2 min (at most 200 atoms, 1 face) on 16 vCPUs, summing to 18 min.", "r²SCAN+U relaxation in a fixed cell, 8 runs (spin-polarised, cell with vacuum): from 40 s (36 atoms, 6 k-points, 5 steps) to 17 min (216 atoms, 2 k-points, 14 steps) on 16 vCPUs (AMD EPYC), summing to 40 min.", "r²SCAN+U single point, 25 runs (spin-polarised): from 11 s (18 atoms, 54 k-points) to 29 min (216 atoms, 3 k-points, cell with vacuum) on 16 vCPUs (AMD EPYC), summing to 1.7 h.", "r²SCAN+U single point, 2 runs (18 atoms, spin-polarised): 34 s (48 k-points) and 36 s (40 k-points) on 4 vCPUs (AMD EPYC).", "r²SCAN+U single point, 3 runs (spin-polarised, cell with vacuum): from 27 min (144 atoms, 30 k-points) to 93 min (216 atoms, 18 k-points) on 32 vCPUs, summing to 2.8 h.", "r²SCAN+U single point with band energies, 4 runs (spin-polarised, cell with vacuum): from 88 s (54 atoms, 12 k-points, bands at 18 k-points) to 15 min (216 atoms, 3 k-points, bands at 9 k-points) on 16 vCPUs (AMD EPYC), summing to 29 min.", "r²SCAN+U single point with band energies (18 atoms, 30 k-points, bands at 1 k-point, spin-polarised): 23 s on 4 vCPUs (AMD EPYC).", "HSE06 single point with band energies (18 atoms, 30 k-points, bands at 3 k-points, spin-polarised): 75 s on 16 vCPUs (AMD EPYC).", "HSE06 single point, 3 runs (spin-polarised, cell with vacuum): from 1.9 min (36 atoms, 6 k-points) to 12 min (72 atoms, 4 k-points) on 16 vCPUs (AMD EPYC), summing to 21 min.", "Together these used 147 vCPU-hours.", "These runs were for 9 cuts of its faces together."]}}